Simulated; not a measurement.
{"title": "The residual resistivity of Ni3Al (L12) with a long-range order of 0.74", "composition, at.%": {"Al": 25.0, "Ni": 75.0}, "the perfect crystal": "Ni3Al (L12), Pm-3m (221)", "series": ["The residual resistivity of Ni3Al (L12) as it loses its order", "The residual resistivity of aluminides with a long-range order of about 0.75"], "method": "The Kubo–Greenwood formula, summed by our own script on the levels and velocities of plane-wave PAW DFT in VASP 6.6.1, in PBEsol, r²SCAN and LDA, all on structures that PBEsol relaxed at 400 eV on 2×2×2 k-points. Each method has one self-consistent run on each cell, on 8 other inequivalent k-points, at 400 eV, with a Gaussian smearing of 0.1 eV and the PBE PAW datasets Al and Ni. The moments are collinear and began parallel, but were free to turn over, and no other magnetic order was tried. Each spin's resistivity is fitted alone, and the two are combined in parallel, as if no spin flipped. PBEsol comes first, since r²SCAN tends to overestimate metals' moments. Since weak moments are easily lost, each run's charge first settled without spin, and moments of 0.4 μB on each Ni then had 20 steps of plain mixing, before Pulay's. The atoms' relaxation lacked that care, and may have had smaller moments or none. A periodic cell conducts perfectly by itself, so each one's conductivity, as a mean over directions, was summed with an added scattering rate η of 0.1 to 0.5 eV (a Lorentzian's half width), and fitted to 1/(ρ + aη) + cη. The result is the cells' mean ρ, and the extrapolation is our own. The atoms are at rest, so it leaves out phonons, as well as grain boundaries, surfaces, spin–orbit coupling and localisation beyond the cell.", "structures found by": "Three supercells of different shapes each had 52 Al and 156 Ni sites. In each, 10 random atoms of each element swapped places. The long-range order is 1 less the shares of each element's sites that hold the other, so that 0 is random. Each cell was shaken and relaxed on the learned potential PET-MAD, and PBEsol then relaxed its atoms and its cell. The disorder is frozen in, and wasn't annealed. We didn't calculate whether the crystal would hold so much, or would hold it in this form, so a real film may instead have other defects, clusters or a second phase.", "our tests": "We compared about 680 of our results with about 3 defects for each 100 sites, in PBEsol, with the dilute limit by another method and program, which they needn't match exactly. In hosts with ample carriers, about 530 defects with no spin gave a median of 0.99 times that limit, with four fifths between 0.78 and 1.22 times, and all between 0.3 and 2.5. Another 70 weak scatterers, whose limit is under 5 µΩ·cm, gave 0.8 to 2.3 times, and 34 that were run with spin 0.2 to 1.9. In semimetals and other hosts with few carriers, 46 gave 0.1 to 3.3 times. That leaves out the cases that we call unresolved and ten whose guests lay in another place, and no larger amount was compared. The functionals share these errors, so their spread is no bound on them.", "lab check": "This method narrowly passed its lab check on crystals. r²SCAN (or PBEsol, for three with moments) was off by a factor of 1.32 on average, where our limit for passing is 1.35, against the measured residual resistivities of 21 crystals with 2 to 26% of vacancies or solutes. It gave 0.6 to 1.3 times the measured value, but 3.5 times for one nitride whose perfect crystal is unstable. It put in the right order all ten pairs that differ only in amount, and whose measured values differ by over 20%. None had interstitials or exchanged atoms, and none was of NiAl, TiN, Ru, Mo, Rh or Ir.", "doubts": ["Its moments began parallel, and its electrons' spins never flip. Unaligned moments or spin–orbit coupling could raise the value. r²SCAN tends to overestimate metals' moments.", "Some of these results are doubtful; see the notes after them."], "results": {"PBEsol": {"the residual resistivity, in µΩ·cm": 73.7, "the same from each cell alone, µΩ·cm": [72.6, 74.9, 73.8], "the same from η of 0.2 to 0.6 eV, µΩ·cm": 80.8, "the same for each spin alone, along the starting moments and against them, as a mean over the cells with spin, µΩ·cm": [130, 180], "the same for the perfect crystal, which should give zero, µΩ·cm": 3.1, "the perfect crystal's for each spin alone, µΩ·cm": [5.5, 7.1], "states at the Fermi level, per eV and atom": 0.98, "the perfect crystal's states there": 0.9, "energy over the perfect crystal, eV per atom": 0.054, "mean and largest size of an atom's moment, μB": [0.13, 0.55], "each cell's net moment and the sum of its atoms' moments' sizes, μB": [[28.1, 28.3], [26.0, 26.0], [26.7, 26.9]]}, "r²SCAN": {"the residual resistivity, in µΩ·cm": 53.4, "the same from each cell alone, µΩ·cm": [52.7, 48.2, 59.3], "the same from η of 0.2 to 0.6 eV, µΩ·cm": 65.7, "the same for each spin alone, along the starting moments and against them, as a mean over the cells with spin, µΩ·cm": [69, 240], "the same for the perfect crystal, which should give zero, µΩ·cm": 2.1, "the perfect crystal's for each spin alone, µΩ·cm": [3.9, 4.8], "states at the Fermi level, per eV and atom": 0.7, "the perfect crystal's states there": 0.55, "energy over the perfect crystal, eV per atom": 0.057, "mean and largest size of an atom's moment, μB": [0.23, 0.86], "each cell's net moment and the sum of its atoms' moments' sizes, μB": [[47.8, 49.2], [45.6, 46.7], [46.3, 47.5]]}, "LDA": {"the residual resistivity, in µΩ·cm": 76.2, "the same from each cell alone, µΩ·cm": [75.0, 80.6, 73.1], "the same from η of 0.2 to 0.6 eV, µΩ·cm": 81.8, "the same for each spin alone, along the starting moments and against them, as a mean over the cells with spin, µΩ·cm": [140, 160], "the same for the perfect crystal, which should give zero, µΩ·cm": 4.2, "the perfect crystal's for each spin alone, µΩ·cm": [8.0, 8.7], "states at the Fermi level, per eV and atom": 1.1, "the perfect crystal's states there": 1.2, "energy over the perfect crystal, eV per atom": 0.055, "mean and largest size of an atom's moment, μB": [0.08, 0.38], "each cell's net moment and the sum of its atoms' moments' sizes, μB": [[16.7, 16.7], [14.1, 14.1], [16.2, 16.2]]}}, "the methods' range, as % of their mean": 34, "the relaxed cells, in PBEsol": {"density, g/cm³": 7.7, "the perfect crystal's density, g/cm³": 7.77, "swelling over the perfect crystal with as many sites, % by volume (unsure by 0.5 points or more)": 0.8, "the largest principal strain of any cell against the perfect crystal, at equal volumes, % (unsure by up to 2 points)": 1.1, "rms move of the atoms from their sites, Å": 0.08, "shortest and typical distance from an atom of the first element to the nearest of the second, Å": {"Al–Al": [2.55, 2.65], "Al–Ni": [2.33, 2.42], "Ni–Ni": [2.4, 2.45]}}, "the first cell": {"vectors, Å": [[0.0, -10.498, -7.021], [0.001, -7.0, 10.533], [-14.256, 0.001, -0.001]], "atoms, Å": [["Al", -10.67, -14.05, 0.0], ["Al", -10.73, -13.95, 3.53], ["Al", -10.71, -10.49, -3.53], ["Al", -10.71, -10.5, -0.04], ["Al", -10.81, -10.49, 3.41], ["Al", -8.93, -10.45, 5.27], ["Al", -10.82, -10.49, 7.12], ["Al", -10.69, -6.95, -3.53], ["Al", -10.71, -7.0, -0.03], ["Al", -10.82, -7.04, 3.42], ["Al", -8.99, -7.17, 5.29], ["Al", -10.82, -7.02, 7.14], ["Al", -10.75, -3.52, 0.0], ["Al", -10.71, -10.51, -6.98], ["Al", -7.22, -13.9, 0.18], ["Al", -7.12, -10.49, -3.53], ["Al", -7.13, -10.5, -0.07], ["Al", -7.02, -10.43, 3.43], ["Al", -7.05, -10.49, 7.12], ["Al", -7.23, -6.95, -3.65], ["Al", -5.37, -6.98, -1.79], ["Al", -7.22, -7.0, 0.07], ["Al", -7.15, -7.12, 3.3], ["Al", -7.24, -5.24, 5.29], ["Al", -5.29, -7.09, 5.29], ["Al", -7.13, -7.1, 7.3], ["Al", -7.14, -3.55, 0.03], ["Al", -7.23, -3.43, 3.36], ["Al", -5.32, -13.9, -1.75], ["Al", -7.24, -0.08, 0.0], ["Al", -5.41, -15.66, 3.53], ["Al", -3.53, -13.93, 0.13], ["Al", -3.44, -13.89, 3.51], ["Al", -3.64, -10.56, -3.54], ["Al", -1.69, -8.69, -3.51], ["Al", -1.76, -8.76, -0.06], ["Al", -3.54, -10.45, 3.48], ["Al", -3.56, -6.89, -3.65], ["Al", -3.54, -6.89, 0.06], ["Al", -3.43, -6.99, 3.43], ["Al", -3.53, -7.06, 7.18], ["Al", -1.6, -5.25, 7.05], ["Al", -3.53, -3.54, 0.03], ["Al", -3.46, -3.52, 3.46], ["Al", -3.45, -0.07, 0.02], ["Al", -14.24, -13.99, 3.52], ["Al", -14.14, -10.6, -3.49], ["Al", -14.16, -10.6, -0.06], ["Al", -14.25, -10.48, 3.48], ["Al", -14.25, -10.49, 7.03], ["Al", -14.25, -7.01, 3.5], ["Al", -14.24, -3.51, 0.0], ["Ni", -10.71, -12.26, 1.73], ["Ni", -8.95, -13.98, 1.81], ["Ni", -8.94, -12.24, -0.02], ["Ni", -10.73, -12.17, 5.26], ["Ni", -8.94, -13.91, 5.21], ["Ni", -8.92, -12.14, 3.5], ["Ni", -10.7, -8.73, -1.79], ["Ni", -8.93, -10.49, -1.8], ["Ni", -8.93, -8.73, -3.54], ["Ni", -10.73, -8.76, 1.71], ["Ni", -8.93, -10.48, 1.7], ["Ni", -8.94, -8.76, -0.04], ["Ni", -10.77, -8.77, 5.27], ["Ni", -8.95, -8.79, 3.46], ["Ni", -10.73, -8.76, 8.83], ["Ni", -8.95, -3.52, -1.71], ["Ni", -8.94, -8.79, 7.1], ["Ni", -10.71, -5.25, -1.75], ["Ni", -8.93, -6.98, -1.78], ["Ni", -8.93, -12.16, 7.02], ["Ni", -10.72, -5.25, 1.77], ["Ni", -8.99, -7.02, 1.73], ["Ni", -8.95, -5.26, 0.01], ["Ni", -10.68, -5.33, 5.26], ["Ni", -8.92, -5.34, 3.54], ["Ni", -10.71, -15.74, 1.79], ["Ni", -8.97, -7.02, 8.84], ["Ni", -8.9, -5.34, 7.04], ["Ni", -10.71, -1.79, 1.79], ["Ni", -8.98, -3.54, 1.76], ["Ni", -8.96, -1.8, 0.03], ["Ni", -10.69, -3.55, 3.52], ["Ni", -10.68, -12.3, -1.79], ["Ni", -8.91, -3.53, 5.25], ["Ni", -8.96, -12.27, -3.52], ["Ni", -10.71, -8.72, -5.26], ["Ni", -8.94, -10.5, -5.25], ["Ni", -8.94, -15.71, 3.53], ["Ni", -7.14, -12.18, 1.79], ["Ni", -5.35, -13.96, 1.81], ["Ni", -5.34, -12.24, 0.0], ["Ni", -7.18, -13.9, 3.51], ["Ni", -7.12, -12.13, 5.22], ["Ni", -5.35, -13.93, 5.19], ["Ni", -5.33, -12.19, 3.49], ["Ni", -7.14, -8.69, -1.8], ["Ni", -5.33, -10.49, -1.77], ["Ni", -5.37, -8.69, -3.59], ["Ni", -7.12, -8.8, 1.67], ["Ni", -5.29, -10.47, 1.68], ["Ni", -5.31, -8.71, -0.05], ["Ni", -7.1, -8.71, 5.29], ["Ni", -5.3, -10.43, 5.28], ["Ni", -5.29, -8.7, 3.48], ["Ni", -7.13, -8.83, 8.87], ["Ni", -5.29, -3.54, -1.73], ["Ni", -5.3, -8.75, 7.08], ["Ni", -7.15, -5.29, -1.76], ["Ni", -5.34, -12.23, 7.0], ["Ni", -7.14, -5.26, 1.77], ["Ni", -5.31, -6.98, 1.75], ["Ni", -5.36, -5.28, 0.01], ["Ni", -5.42, -5.25, 3.6], ["Ni", -7.17, -15.72, 1.83], ["Ni", -5.32, -7.0, 8.91], ["Ni", -5.44, -5.24, 7.03], ["Ni", -7.14, -1.74, 1.73], ["Ni", -5.34, -3.54, 1.78], ["Ni", -5.33, -1.81, 0.03], ["Ni", -7.15, -12.3, -1.77], ["Ni", -5.35, -12.29, -3.54], ["Ni", -7.18, -8.72, -5.32], ["Ni", -5.35, -10.5, -5.36], ["Ni", -3.53, -12.18, 1.74], ["Ni", -1.72, -13.98, 1.75], ["Ni", -1.75, -12.25, -0.02], ["Ni", -3.54, -12.16, 5.25], ["Ni", -1.73, -13.97, 5.27], ["Ni", -1.74, -12.18, 3.5], ["Ni", -3.58, -8.71, -1.83], ["Ni", -1.77, -10.52, -1.81], ["Ni", -3.55, -10.5, -0.06], ["Ni", -3.54, -8.75, 1.68], ["Ni", -1.76, -10.5, 1.67], ["Ni", -3.51, -8.71, 5.3], ["Ni", -1.77, -10.47, 5.29], ["Ni", -1.75, -8.76, 3.47], ["Ni", -3.52, -10.49, 7.04], ["Ni", -3.53, -8.8, 8.82], ["Ni", -1.77, -3.51, -1.76], ["Ni", -1.75, -8.75, 7.05], ["Ni", -3.55, -5.27, -1.79], ["Ni", -1.75, -6.97, -1.77], ["Ni", -1.75, -12.22, 7.01], ["Ni", -3.55, -5.24, 1.79], ["Ni", -1.71, -6.98, 1.7], ["Ni", -1.73, -5.25, -0.01], ["Ni", -3.57, -5.26, 5.35], ["Ni", -1.75, -7.0, 5.32], ["Ni", -1.73, -5.24, 3.55], ["Ni", -3.54, -15.73, 1.79], ["Ni", -1.71, -7.0, 8.81], ["Ni", -3.54, -1.78, 1.76], ["Ni", -1.72, -3.52, 1.77], ["Ni", -1.72, -1.77, 0.03], ["Ni", -3.54, -12.28, -1.75], ["Ni", -1.74, -14.01, -1.72], ["Ni", -1.74, -12.29, -3.51], ["Ni", -3.54, -8.74, -5.29], ["Ni", -1.73, -10.5, -5.2], ["Ni", -1.74, -15.76, 3.53], ["Ni", -14.2, -13.98, 0.0], ["Ni", -14.23, -12.27, 1.72], ["Ni", -12.48, -14.0, 1.75], ["Ni", -12.43, -12.3, -0.02], ["Ni", -14.26, -12.25, 5.28], ["Ni", -12.5, -13.98, 5.28], ["Ni", -12.5, -12.24, 3.5], ["Ni", -14.21, -8.74, -1.77], ["Ni", -12.44, -10.52, -1.78], ["Ni", -12.48, -8.72, -3.52], ["Ni", -14.24, -8.75, 1.68], ["Ni", -12.5, -10.51, 1.7], ["Ni", -12.49, -8.73, -0.04], ["Ni", 0.0, -8.73, 5.29], ["Ni", -12.52, -10.49, 5.27], ["Ni", -12.51, -8.75, 3.49], ["Ni", -14.25, -8.73, 8.81], ["Ni", -12.53, -3.5, -1.72], ["Ni", -12.52, -8.75, 7.04], ["Ni", -14.22, -6.96, -3.51], ["Ni", -14.25, -5.28, -1.76], ["Ni", -12.51, -6.99, -1.77], ["Ni", -12.5, -12.25, 7.02], ["Ni", -14.23, -6.98, -0.04], ["Ni", -14.25, -5.25, 1.76], ["Ni", -12.53, -7.01, 1.7], ["Ni", -12.5, -5.27, -0.01], ["Ni", -14.2, -5.23, 5.26], ["Ni", -12.51, -7.01, 5.28], ["Ni", -12.47, -5.23, 3.5], ["Ni", -14.21, -7.03, 7.04], ["Ni", -14.2, -15.76, 1.8], ["Ni", -12.53, -7.01, 8.84], ["Ni", -12.52, -5.25, 7.04], ["Ni", -14.24, -1.78, 1.77], ["Ni", -12.48, -3.52, 1.79], ["Ni", -12.51, -1.74, 0.03], ["Ni", -14.23, -3.53, 3.52], ["Ni", -14.22, -12.32, -1.77], ["Ni", -12.46, -3.54, 5.26], ["Ni", -12.44, -12.34, -3.5], ["Ni", -14.25, -10.5, -6.97], ["Ni", -14.23, -8.76, -5.24], ["Ni", -12.48, -10.51, -5.26], ["Ni", -12.48, -15.76, 3.55]]}, "notes_on_the_results": {"doubts": ["In r²SCAN a higher range of η moves the value by over 20%.", "The methods differ by over 30%.", "Any ferromagnetism of this crystal is weak, depends on the functional, and may not be the real crystal's."]}, "run_times": ["relaxations with the learned potential PET-MAD, and not DFT, 4 runs (208 atoms): 27 to 32 s each on 4 vCPUs (Intel Xeon).", "PBEsol test for moments, in VASP, 4 runs (208 atoms): 2,523 to 4,238 s each on 32 vCPUs (AMD EPYC).", "PBEsol relaxation, in VASP, 4 runs (208 atoms): 1,809 to 8,491 s each on 32 vCPUs (AMD EPYC, Intel Xeon).", "r²SCAN single point with optical matrix elements, in VASP, 6 runs (208 atoms): 10,493 to 15,632 s each on 32 vCPUs (AMD EPYC, Intel Xeon).", "PBEsol single point with optical matrix elements, in VASP, 6 runs (208 atoms): 5,487 to 13,444 s each on 32 vCPUs (AMD EPYC, Intel Xeon).", "LDA single point with optical matrix elements, in VASP, 6 runs (208 atoms): 4,674 to 8,086 s each on 32 vCPUs (AMD EPYC, Intel Xeon)."]}